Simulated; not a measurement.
{"formula": "LaRh2IrGa4", "space_group": "R-3m", "property": "electric field gradients and quadrupole couplings", "method": {"name": "r²SCAN", "program": "dft", "known_error": "These runs use's own PAW data, which differ from the ground state's."}, "notes": ["The gradients are for atoms at rest. Vzz is the tensor's principal value of largest size. A coupling is the size of eQVzz/h, for the isotope's tabulated quadrupole moment Q (Stone, IAEA, INDC(NDS)-0833, 2021). A site's number counts its element's sites in the structure's order.", "Spin–orbit coupling is left out, which can move the gradients at and beside Ir. In our tests it moved some heavy elements' by next to nothing, and Bi's in Bi₂Se₃ by over half."], "caution": "Some of these results are doubtful; see the notes after them.", "structure": {"cell": {"a": 4.222, "c": 27.056}, "sites": [["La", "3a", 0, 0, 0], ["Rh", "6c", 0, 0, 0.2308], ["Ir", "3b", 0, 0, 0.5], ["Ga", "6c", 0, 0, 0.1325], ["Ga", "6c", 0, 0, 0.4053]], "relaxed_in": "r²SCAN", "starting_structure": "a calculated one from the Alexandria database"}, "values": {"sites": {"La": {"Vzz_1e21_V_per_m2": 4.51, "asymmetry": 0.0, "isotope": "139La", "quadrupole_coupling_size_MHz": 22.4, "highest_NQR_line_MHz": 4.81}, "Rh": {"Vzz_1e21_V_per_m2": -1.42, "asymmetry": 0.0}, "Ir": {"Vzz_1e21_V_per_m2": -3.71, "asymmetry": 0.0, "Vzz_axis": "along c (towards a neighbouring Ga)", "isotope": "191Ir", "quadrupole_coupling_size_MHz": 73.3, "highest_NQR_line_MHz": 36.6}, "Ga1": {"Vzz_1e21_V_per_m2": 5.39, "asymmetry": 0.0, "isotope": "69Ga", "quadrupole_coupling_size_MHz": 22.3, "highest_NQR_line_MHz": 11.2}, "Ga2": {"Vzz_1e21_V_per_m2": -2.26, "asymmetry": 0.0, "isotope": "69Ga", "quadrupole_coupling_size_MHz": 9.35, "highest_NQR_line_MHz": 4.67}}}, "ground_state": {"method": "r²SCAN", "program": "dft", "energy_above_hull_meV_per_atom": 96, "magnetic_order": "none"}, "notes_on_the_results": {"notes": ["By Löwdin's projections in the DFT code, Ir's d orbitals hold 8.15 electrons, and dxy + dx²−y² − (dxz + dyz)/2 − dz² is +0.02, with z along the axis of Vzz. These counts move charge from anions to cations, so they compare only between sites with like neighbours, and to about 0.03 electron. A positive imbalance makes Vzz more positive, but uneven p orbitals, which aren't counted, often outweigh it.", "The gradient at Ir is less sure than the known error says.", "At La, Rh, Ga1 and Ga2, a coarser mesh of k-points may change the gradient by up to a quarter, or by 0.04 × 10²¹ V/m² where it is small."]}, "run_times": {"this_property": ["r²SCAN single point with electric field gradients (8 atoms, 3,267 k-points): 44 s on 4 vCPUs (Intel Xeon).", "r²SCAN single point with electric field gradients on a coarser k-mesh as a check (8 atoms, 1,350 k-points): 44 s on 4 vCPUs (Intel Xeon).", "r²SCAN single point (8 atoms, 722 k-points): 40 s on 4 vCPUs (Intel Xeon).", "Together these used 8.5 vCPU-minutes."]}}